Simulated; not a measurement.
{"material": "amorphous Hf₁O₁.₇₁N₀.₁₉ on monolayer MoSe₂", "family": "amorphous insulators on monolayer channels", "design": {"channel": "MoSe2", "host": "Hf", "guest": null, "share": 0.3, "nitrogen": 0.1}, "what": "one periodic stack of amorphous Hf₁O₁.₇₁N₀.₁₉ and monolayer MoSe₂, with two interfaces", "formula": "Hf41Mo12H8N8O74Se24", "method": "A stack is periodic, with one perfect trigonal prismatic sheet of 12 formula units between the two faces of a film of the insulator. The film was melted and quenched alone by the learned potential PET-MAD, with every mass set to 25 u, and four hydrogens on each face, which extra anions balance (two H₂O in an oxide). Restraints kept it within 21 Å, the anions apart, and each hydrogen on an anion near its face. That potential, with D3's dispersion, laid the sheet on the film and set the stack's height. Then r²SCAN+rVV10 relaxed its atoms for up to about eight steps at Γ, and r²SCAN at one other k-point lined up the sheet and the film's middle by the potentials at their atoms. The insulator's edges are medians over 6 cells of the glass alone, which PET-MAD quenched and r²SCAN relaxed. They are from PBE0 with 1/ε∞ of exact exchange, in one snapshot of PET-MAD's zero-point and 300 K vibrations. The sheet is cut from the 2H crystal, as r²SCAN+rVV10 relaxes that. Its edges are the free sheet's in HSE06, each moved as spin–orbit coupling moves r²SCAN's. The code is our DFT code, but for the crystal, the spin–orbit shifts and the glass's ε∞, which are VASP's.", "check_against_measurements": {"summary": "This method failed its check, against 20 barriers for holes by photoemission on MoS₂ and WS₂ of one or more layers. A change of insulator was 1.31 eV off (root mean square), where 0.5 was allowed and predicting no change gives 1.28. The values were 1.0 eV off, and the worst, one each of TiO₂ and ZnO, 2.5 eV. Three changes of channel on silica were 0.95 eV off, against 0.57. Six conduction edges by internal photoemission were from 0.4 eV too low to 1.4 eV too high. These figures are from before hydrogen was tethered to the anions in the melt. The channel's gap, which the barrier for electrons subtracts, is unchecked, as are the density, the permittivity and the bonds.", "properties": {}}, "caveats": ["The barriers rest on the dipoles of the film's faces, which the potential and the assumed amount of hydrogen set, and the standard errors leave that out. The potential feels no long-range field, and nothing keeps a film unpolarised. So a stack's barriers are for the film's middle, between faces whose own can differ by 2 eV. An insulator that is grown on a sheet may meet it quite differently, and its screening of the sheet's gap isn't included.", "A stack has a gap if r²SCAN gives it over 0.3 eV at its one k-point. The others are averaged in, and the mean is unsound if they are the majority.", "By our own rule, a cell is partly crystallised if its cations' strongest Bragg peak is over half a perfect crystal's. Glassy ones have 0.15 to 0.4 of it, and some lie between.", "The hybrid's gaps of these glasses can miss those of real films by about 2 eV either way. Silica's is 9.9 eV against a measured 8.9 (Afanas'ev and Stesmans, 2000).", "The quick quench leaves defects in some films, such as molecules of water, or silicon with under four anions."], "this_stack": {"electron_barrier_ev": 1.754, "hole_barrier_ev": 1.743, "r2scan_gap_at_one_k_point_ev": 1.96}, "mean_of_all_stacks": {"electron_barrier_ev": 1.956, "hole_barrier_ev": 1.54, "percent_with_a_gap": 100.0}, "partly_crystallised": false, "strongest_bragg_peak_of_the_cations": 0.379, "closest_pair_across_without_hydrogen": {"atoms": "Se–O", "angstrom": 3.05}, "hydrogens_on_no_anion": 0, "oxygens_with_two_or_more_hydrogens": 0, "quench_ps": 13.8, "structure_from_learned_potential": {"lattice_angstrom": [[11.46, 0.0, 0.0], [-5.73, 9.924, 0.0], [0.0, 0.0, 23.173]], "sites_fractional": [["Mo", 0.154, 0.6833, 0.0637], ["Se", 0.8199, 0.3483, 0.992], ["Se", 0.8208, 0.3486, 0.1349], ["Mo", 0.3198, 0.015, 0.0643], ["Se", 0.9863, 0.6824, 0.9926], ["Se", 0.9857, 0.6814, 0.1354], ["Mo", 0.1534, 0.1821, 0.0634], ["Se", 0.821, 0.8491, 0.9919], ["Se", 0.8167, 0.8491, 0.1338], ["Mo", 0.3208, 0.5161, 0.0632], ["Se", 0.9871, 0.1825, 0.9916], ["Se", 0.9859, 0.1813, 0.1338], ["Mo", 0.4867, 0.8485, 0.0634], ["Se", 0.1536, 0.5164, 0.9919], ["Se", 0.1554, 0.5185, 0.1336], ["Mo", 0.4863, 0.3487, 0.0639], ["Se", 0.1522, 0.014, 0.9931], ["Se", 0.1527, 0.0157, 0.1356], ["Mo", 0.6521, 0.6819, 0.0627], ["Se", 0.3202, 0.3485, 0.9923], ["Se", 0.3197, 0.3492, 0.1349], ["Mo", 0.8186, 0.0156, 0.0629], ["Se", 0.486, 0.6819, 0.9912], ["Se", 0.4869, 0.682, 0.1348], ["Mo", 0.654, 0.1813, 0.064], ["Se", 0.3199, 0.8494, 0.9923], ["Se", 0.3206, 0.8487, 0.1351], ["Mo", 0.8196, 0.5146, 0.0639], ["Se", 0.4873, 0.1817, 0.9932], ["Se", 0.4872, 0.1825, 0.1353], ["Mo", 0.9856, 0.8487, 0.0645], ["Se", 0.6531, 0.5137, 0.9921], ["Se", 0.6529, 0.5164, 0.1342], ["Mo", 0.9871, 0.3493, 0.0631], ["Se", 0.6527, 0.0156, 0.9917], ["Se", 0.6528, 0.0143, 0.1351], ["Hf", 0.9369, 0.0001, 0.4537], ["O", 0.3917, 0.2379, 0.647], ["N", 0.9284, 0.332, 0.6037], ["O", 0.2229, 0.4199, 0.6424], ["Hf", 0.857, 0.0109, 0.7214], ["N", 0.6914, 0.0101, 0.6873], ["Hf", 0.7404, 0.4311, 0.5874], ["N", 0.4834, 0.6841, 0.6422], ["O", 0.3344, 0.5779, 0.2907], ["Hf", 0.9742, 0.7817, 0.7075], ["O", 0.0602, 0.3681, 0.2515], ["Hf", 0.7357, 0.2001, 0.6698], ["O", 0.1643, 0.4899, 0.7402], ["O", 0.9162, 0.0323, 0.2731], ["O", 0.3067, 0.8501, 0.5272], ["Hf", 0.1781, 0.127, 0.6839], ["N", 0.431, 0.4066, 0.7865], ["O", 0.6831, 0.6633, 0.8586], ["O", 0.9021, 0.8089, 0.2503], ["O", 0.1869, 0.2681, 0.7363], ["Hf", 0.7731, 0.8192, 0.3063], ["Hf", 0.6623, 0.6665, 0.6547], ["O", 0.5637, 0.1588, 0.7162], ["O", 0.5916, 0.147, 0.4744], ["O", 0.1137, 0.6054, 0.4657], ["O", 0.7756, 0.6415, 0.3317], ["O", 0.4185, 0.2971, 0.458], ["O", 0.0466, 0.1346, 0.3862], ["Hf", 0.0646, 0.4792, 0.6644], ["Hf", 0.6325, 0.3617, 0.2953], ["Hf", 0.7742, 0.1662, 0.51], ["Hf", 0.3368, 0.4769, 0.7231], ["O", 0.9903, 0.1313, 0.6617], ["O", 0.9349, 0.4373, 0.8198], ["O", 0.7035, 0.8004, 0.73], ["O", 0.1786, 0.1673, 0.5934], ["O", 0.5786, 0.6752, 0.2918], ["O", 0.7612, 0.034, 0.4404], ["O", 0.5695, 0.3356, 0.5441], ["O", 0.4679, 0.6479, 0.765], ["O", 0.0278, 0.7709, 0.357], ["O", 0.8334, 0.1925, 0.3402], ["O", 0.1553, 0.0949, 0.4676], ["Hf", 0.0508, 0.2415, 0.585], ["O", 0.0187, 0.9674, 0.7317], ["Hf", 0.5325, 0.8187, 0.7104], ["O", 0.6999, 0.5881, 0.5852], ["O", 0.3419, 0.0857, 0.5352], ["Hf", 0.4375, 0.4719, 0.3108], ["O", 0.2714, 0.0674, 0.3477], ["Hf", 0.0082, 0.4721, 0.5256], ["O", 0.4885, 0.3763, 0.2547], ["O", 0.5261, 0.4902, 0.6889], ["O", 0.925, 0.1089, 0.5271], ["Hf", 0.633, 0.3531, 0.4524], ["O", 0.6598, 0.1733, 0.5892], ["N", 0.176, 0.6147, 0.5982], ["O", 0.9334, 0.3125, 0.4622], ["O", 0.8733, 0.8083, 0.637], ["Hf", 0.469, 0.7582, 0.3351], ["Hf", 0.1468, 0.5529, 0.3013], ["O", 0.4998, 0.886, 0.414], ["O", 0.5988, 0.1668, 0.2813], ["O", 0.2565, 0.8871, 0.4257], ["O", 0.4035, 0.4537, 0.5407], ["O", 0.9199, 0.5931, 0.5583], ["Hf", 0.2717, 0.2413, 0.816], ["Hf", 0.6162, 0.5896, 0.7846], ["O", 0.3982, 0.8582, 0.7474], ["Hf", 0.5106, 0.3103, 0.7238], ["N", 0.3198, 0.1315, 0.7508], ["Hf", 0.4876, 0.0374, 0.5486], ["O", 0.789, 0.3623, 0.5148], ["Hf", 0.2099, 0.8025, 0.6079], ["O", 0.3093, 0.1633, 0.8843], ["O", 0.2343, 0.2728, 0.3032], ["N", 0.973, 0.8331, 0.4723], ["O", 0.1512, 0.4087, 0.5339], ["O", 0.145, 0.7262, 0.2708], ["O", 0.176, 0.8913, 0.6806], ["O", 0.6641, 0.423, 0.7839], ["O", 0.0812, 0.3963, 0.3589], ["O", 0.9569, 0.5127, 0.3235], ["Hf", 0.4648, 0.507, 0.4559], ["O", 0.8333, 0.4985, 0.4235], ["Hf", 0.0112, 0.2167, 0.3155], ["O", 0.416, 0.6732, 0.4996], ["Hf", 0.2559, 0.2047, 0.3948], ["Hf", 0.3755, 0.9994, 0.7141], ["Hf", 0.2353, 0.8762, 0.3386], ["O", 0.6019, 0.9533, 0.531], ["O", 0.7632, 0.8274, 0.5137], ["O", 0.7773, 0.6327, 0.7224], ["Hf", 0.8965, 0.3739, 0.3858], ["O", 0.9967, 0.6101, 0.6855], ["Hf", 0.6216, 0.0612, 0.3569], ["O", 0.5237, 0.6775, 0.4039], ["Hf", 0.0224, 0.3347, 0.7942], ["Hf", 0.6211, 0.8423, 0.4693], ["O", 0.8967, 0.3441, 0.7181], ["Hf", 0.2997, 0.7399, 0.4528], ["Hf", 0.851, 0.4871, 0.7558], ["O", 0.6587, 0.9223, 0.3204], ["O", 0.8967, 0.1377, 0.7828], ["O", 0.3296, 0.4138, 0.3915], ["O", 0.6787, 0.2728, 0.377], ["Hf", 0.8809, 0.7519, 0.5529], ["O", 0.401, 0.9494, 0.6298], ["Hf", 0.8606, 0.6855, 0.4101], ["O", 0.8195, 0.8528, 0.3921], ["O", 0.5471, 0.4091, 0.3622], ["O", 0.4321, 0.9244, 0.3165], ["N", 0.1518, 0.3177, 0.8496], ["Hf", 0.1761, 0.937, 0.4916], ["O", 0.781, 0.4869, 0.2474], ["O", 0.969, 0.6927, 0.7888], ["O", 0.2643, 0.6948, 0.3657], ["Hf", 0.3299, 0.5683, 0.5806], ["O", 0.6586, 0.5534, 0.4601], ["O", 0.0903, 0.8594, 0.5706], ["O", 0.7105, 0.3845, 0.6717], ["Hf", 0.3723, 0.2661, 0.5608], ["Hf", 0.9326, 0.6621, 0.2777], ["H", 0.9597, 0.0004, 0.2464], ["H", 0.5436, 0.1067, 0.2511], ["H", 0.2507, 0.2204, 0.275], ["H", 0.0526, 0.358, 0.2101], ["H", 0.3547, 0.1132, 0.8894], ["H", 0.7177, 0.6806, 0.8971], ["H", 0.1678, 0.35, 0.8912], ["H", 0.0434, 0.7038, 0.8121]]}, "structure_after_r2scan": {"lattice_angstrom": [[11.46, 0.0, 0.0], [-5.73, 9.924, 0.0], [0.0, 0.0, 23.173]], "sites_fractional": [["Mo", 0.1457, 0.6919, 0.0633], ["Se", 0.8115, 0.3566, 0.9915], ["Se", 0.8132, 0.356, 0.1354], ["Mo", 0.3116, 0.0237, 0.0641], ["Se", 0.9772, 0.6903, 0.9925], ["Se", 0.9779, 0.6888, 0.1357], ["Mo", 0.1456, 0.1899, 0.0632], ["Se", 0.8124, 0.8563, 0.9916], ["Se", 0.8087, 0.8568, 0.1346], ["Mo", 0.3125, 0.5239, 0.0631], ["Se", 0.9788, 0.1902, 0.991], ["Se", 0.9772, 0.1886, 0.1336], ["Mo", 0.4783, 0.8569, 0.0631], ["Se", 0.1458, 0.525, 0.9913], ["Se", 0.1471, 0.5267, 0.134], ["Mo", 0.4788, 0.3573, 0.0643], ["Se", 0.1439, 0.0217, 0.9925], ["Se", 0.1448, 0.0241, 0.1362], ["Mo", 0.6445, 0.6894, 0.063], ["Se", 0.313, 0.3567, 0.9919], ["Se", 0.3113, 0.3572, 0.1354], ["Mo", 0.8103, 0.0229, 0.0625], ["Se", 0.4784, 0.6902, 0.9911], ["Se", 0.4787, 0.6902, 0.1351], ["Mo", 0.6465, 0.1899, 0.0641], ["Se", 0.3118, 0.8583, 0.9916], ["Se", 0.3127, 0.8574, 0.1355], ["Mo", 0.811, 0.5221, 0.0641], ["Se", 0.4802, 0.1907, 0.9933], ["Se", 0.4795, 0.1905, 0.136], ["Mo", 0.9775, 0.8567, 0.0647], ["Se", 0.6447, 0.5216, 0.9919], ["Se", 0.6452, 0.5245, 0.1356], ["Mo", 0.9788, 0.3574, 0.0627], ["Se", 0.6443, 0.0238, 0.9913], ["Se", 0.645, 0.0222, 0.1354], ["Hf", 0.9399, 0.9981, 0.4538], ["O", 0.3929, 0.2422, 0.6472], ["N", 0.928, 0.3281, 0.6024], ["O", 0.2242, 0.4166, 0.6422], ["Hf", 0.8596, 0.008, 0.7215], ["N", 0.6931, 0.0068, 0.688], ["Hf", 0.7433, 0.4273, 0.5882], ["N", 0.4828, 0.6797, 0.643], ["O", 0.3351, 0.5748, 0.2906], ["Hf", 0.9775, 0.7791, 0.7074], ["O", 0.0639, 0.365, 0.2519], ["Hf", 0.736, 0.1957, 0.6703], ["O", 0.166, 0.4894, 0.7397], ["O", 0.9206, 0.0308, 0.2743], ["O", 0.3078, 0.845, 0.527], ["Hf", 0.1805, 0.1285, 0.684], ["N", 0.4323, 0.4035, 0.786], ["O", 0.6899, 0.6704, 0.8566], ["O", 0.9038, 0.8083, 0.2503], ["O", 0.1879, 0.2677, 0.7367], ["Hf", 0.7736, 0.8168, 0.3064], ["Hf", 0.6644, 0.6648, 0.6548], ["O", 0.5624, 0.155, 0.715], ["O", 0.5925, 0.1427, 0.4752], ["O", 0.1156, 0.6006, 0.4638], ["O", 0.7774, 0.6394, 0.3312], ["O", 0.4219, 0.2939, 0.4581], ["O", 0.0493, 0.1334, 0.387], ["Hf", 0.0651, 0.4745, 0.6641], ["Hf", 0.6362, 0.3626, 0.2958], ["Hf", 0.7759, 0.1634, 0.5106], ["Hf", 0.3382, 0.4759, 0.7237], ["O", 0.9917, 0.1307, 0.6621], ["O", 0.9357, 0.4342, 0.8192], ["O", 0.7035, 0.7965, 0.7295], ["O", 0.1793, 0.1639, 0.5928], ["O", 0.5801, 0.6735, 0.2913], ["O", 0.7613, 0.0306, 0.4399], ["O", 0.5711, 0.3319, 0.546], ["O", 0.4688, 0.6456, 0.766], ["O", 0.0294, 0.7671, 0.3566], ["O", 0.8364, 0.1912, 0.341], ["O", 0.1588, 0.0927, 0.4683], ["Hf", 0.0521, 0.2383, 0.5847], ["O", 0.0221, 0.9651, 0.7306], ["Hf", 0.5328, 0.8155, 0.7112], ["O", 0.7031, 0.5844, 0.5866], ["O", 0.3447, 0.0811, 0.5364], ["Hf", 0.4385, 0.4691, 0.3108], ["O", 0.2719, 0.064, 0.348], ["Hf", 0.011, 0.4699, 0.5247], ["O", 0.4918, 0.3742, 0.2551], ["O", 0.5315, 0.4912, 0.6911], ["O", 0.9265, 0.1057, 0.5266], ["Hf", 0.6368, 0.3504, 0.454], ["O", 0.6608, 0.1697, 0.5896], ["N", 0.176, 0.6082, 0.597], ["O", 0.9328, 0.3086, 0.4622], ["O", 0.8762, 0.8061, 0.637], ["Hf", 0.4706, 0.7564, 0.3342], ["Hf", 0.148, 0.5506, 0.3006], ["O", 0.5006, 0.8813, 0.4141], ["O", 0.6021, 0.1663, 0.2832], ["O", 0.2576, 0.8826, 0.4256], ["O", 0.4043, 0.4491, 0.54], ["O", 0.9219, 0.5893, 0.5577], ["Hf", 0.2734, 0.2391, 0.816], ["Hf", 0.6188, 0.5882, 0.7841], ["O", 0.4024, 0.8583, 0.7501], ["Hf", 0.5118, 0.3078, 0.7238], ["N", 0.3193, 0.1284, 0.7498], ["Hf", 0.4897, 0.0311, 0.5494], ["O", 0.7893, 0.3597, 0.5145], ["Hf", 0.2112, 0.7968, 0.6075], ["O", 0.3177, 0.1644, 0.8834], ["O", 0.2363, 0.2686, 0.3035], ["N", 0.9757, 0.8312, 0.4723], ["O", 0.1523, 0.4038, 0.5328], ["O", 0.1459, 0.7233, 0.2697], ["O", 0.1779, 0.8811, 0.6812], ["O", 0.666, 0.4222, 0.7838], ["O", 0.0838, 0.3962, 0.3591], ["O", 0.9558, 0.5087, 0.3218], ["Hf", 0.4668, 0.5036, 0.4552], ["O", 0.8366, 0.4974, 0.4235], ["Hf", 0.013, 0.2145, 0.3164], ["O", 0.4187, 0.6702, 0.4994], ["Hf", 0.2577, 0.2019, 0.3952], ["Hf", 0.3755, 0.9944, 0.7147], ["Hf", 0.2365, 0.8732, 0.3385], ["O", 0.6053, 0.9497, 0.531], ["O", 0.7651, 0.8239, 0.5137], ["O", 0.7812, 0.632, 0.7226], ["Hf", 0.9001, 0.3737, 0.3857], ["O", 0.9956, 0.6043, 0.6842], ["Hf", 0.6258, 0.0593, 0.3589], ["O", 0.5239, 0.6728, 0.4026], ["Hf", 0.0242, 0.3331, 0.7943], ["Hf", 0.624, 0.8385, 0.4691], ["O", 0.8983, 0.3396, 0.7179], ["Hf", 0.3023, 0.7367, 0.4522], ["Hf", 0.8516, 0.4844, 0.7549], ["O", 0.6612, 0.9206, 0.3208], ["O", 0.9014, 0.1338, 0.7832], ["O", 0.3296, 0.4092, 0.3914], ["O", 0.6813, 0.2705, 0.3791], ["Hf", 0.883, 0.7477, 0.553], ["O", 0.403, 0.9432, 0.6305], ["Hf", 0.8624, 0.6834, 0.4097], ["O", 0.8214, 0.8508, 0.3922], ["O", 0.5494, 0.4101, 0.3623], ["O", 0.4346, 0.9238, 0.3174], ["N", 0.1563, 0.321, 0.849], ["Hf", 0.1788, 0.9339, 0.4916], ["O", 0.7812, 0.4867, 0.2457], ["O", 0.9725, 0.6894, 0.7883], ["O", 0.2656, 0.6929, 0.3649], ["Hf", 0.3319, 0.5636, 0.5801], ["O", 0.6609, 0.5514, 0.4609], ["O", 0.0921, 0.8545, 0.5705], ["O", 0.7134, 0.3822, 0.6728], ["Hf", 0.3731, 0.2618, 0.56], ["Hf", 0.9343, 0.6606, 0.2763], ["H", 0.9629, 0.9942, 0.2492], ["H", 0.5399, 0.1021, 0.2557], ["H", 0.2503, 0.2142, 0.2754], ["H", 0.0582, 0.3512, 0.2108], ["H", 0.3628, 0.1143, 0.8899], ["H", 0.7372, 0.726, 0.889], ["H", 0.1879, 0.3665, 0.8881], ["H", 0.0457, 0.7008, 0.8126]]}, "definitions": "The barrier for holes is the channel's valence edge less the insulator's, and that for electrons is the insulator's conduction edge less the channel's. By our own rule, the glass's valence edge passes over one filled level for every 20 anions, which in oxides usually puts it 0.2 to 0.7 eV under the highest, and with nitrogen can put it further. Its conduction edge passes over up to as many empty levels that are spread over fewer than ten atoms.", "run_times": ["r²SCAN and HSE06 on the channel in our DFT code, 2 runs (3 to 12 atoms): 10 to 58 s each on 16 vCPUs (AMD EPYC).", "melt, quench and vibrations of the glass with PET-MAD, 6 runs (99 atoms): 1,754 to 2,446 s each on 4 vCPUs (AMD EPYC).", "r²SCAN relaxation of the glass in our DFT code, 6 runs (99 atoms): 129 to 827 s each on 16 vCPUs (AMD EPYC, Intel Xeon).", "levels of the glass in our DFT code, once with HSE06 and twice with dielectric-dependent PBE0, 6 runs (99 atoms): 423 to 873 s each on 16 vCPUs (AMD EPYC, Intel Xeon).", "melt and quench of the film with PET-MAD, 16 runs (131 atoms): 1,026 to 1,591 s each on 4 vCPUs (AMD EPYC, Intel Xeon).", "relaxation of the sheet on the film with PET-MAD and D3, 16 runs (167 atoms): 233 to 711 s each on 4 vCPUs (AMD EPYC, Intel Xeon).", "r²SCAN+rVV10 relaxation of the stack in our DFT code, 16 runs (167 atoms): 104 to 283 s each on 16 vCPUs (AMD EPYC, Intel Xeon)."]}